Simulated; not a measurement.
{"formula": "TaV3Se8", "space_group": "P-6m2", "property": "plasma frequency and Fermi velocity", "method": {"name": "r²SCAN+rVV10", "program": "The DFT code and BoltzTraP2 26.3.1", "known_error": "In our tests on 28 metals, its plasma frequencies missed the measured ones by 13% in the median and were mostly too high, most of all in the magnets Fe and FeSn, at 1.7 and 2.6 times the measured."}, "notes": ["BoltzTraP2 interpolated the bands from 225 irreducible k-points. The sums over the Fermi surface are at 300 K, without spin–orbit coupling. The plasma frequency is Drude's, unscreened. All electrons are taken to have one mean free path λ, which isn't calculated. Correlations that make electrons heavier are left out.", "These are the figures of the magnetic order that is given, and can change much with that order.", "The remaining notes are on the crystal's structure and ground state.", "Without a U, r²SCAN+rVV10 can turn an insulating sulfide or selenide with moments into a metal, as r²SCAN did GaV₄S₈ in our tests, though most such metals had no gap in HSE06 either.", "r²SCAN+rVV10 can give a metal moments that are too large, or that the real one lacks, and can choose the wrong order."], "caution": "Some of these results are doubtful; see the notes after them.", "structure": {"cell": {"a": 3.374, "c": 25.527}, "sites": [["Ta", "1a", 0, 0, 0], ["V", "1d", "1/3", "2/3", 0.5], ["V", "2h", "1/3", "2/3", 0.2522], ["Se", "2g", 0, 0, 0.4384], ["Se", "2h", "1/3", "2/3", 0.0663], ["Se", "2i", "2/3", "1/3", 0.1905], ["Se", "2i", "2/3", "1/3", 0.3136]], "relaxed_in": "r²SCAN+rVV10", "starting_structure": "a calculated one, made by putting other elements into a structure from the Materials Project or the Crystallography Open Database and relaxing it with the learned potential PET-OMat"}, "values": {"plasma_frequency_eV": 1.19, "rms_fermi_velocity_1e5_m_per_s": 2.85, "resistivity_times_mean_free_path_1e-16_ohm_m2": 106, "lowest_plasma_frequency_eV": 0.06, "highest_plasma_frequency_eV": 1.46, "resistivity_times_mean_free_path_along_best_axis_1e-16_ohm_m2": 70.9, "resistivity_times_mean_free_path_along_worst_axis_1e-16_ohm_m2": null, "spin_polarisation_of_current_percent": -5}, "ground_state": {"method": "r²SCAN+rVV10", "program": "dft", "energy_above_hull_meV_per_atom": 29, "magnetic_order": "ferrimagnetic", "kind_of_order_is_decided_in_this_method": false}, "notes_on_the_results": {"notes": ["The plasma frequency is 1.46 eV in the ab plane and 0.06 along c, with a root mean square of 1.19.", "The resistivity times λ is 70.9 × 10⁻¹⁶ Ω m² in the ab plane and 68000 along c, with a harmonic mean of 106. A product of over 999 isn't given as a value, since it is only rough, and the k-mesh's noise can make it far too low.", "The mean plasma frequency is 0.82 eV for the majority spin and 0.86 eV for the minority spin, which add in squares. In these sums the two spins have 0.06 and 0.08 states per eV and atom, with root-mean-square velocities of 3.02 and 2.72 × 10⁵ m/s. With one relaxation time, the current's spin polarisation is 5%, in favour of the minority spin.", "A plasma frequency under 0.2 eV may be mostly the k-mesh's noise.", "The remaining notes are on the crystal's structure and ground state.", "Another structure of this formula, one from Alexandria in space group R-3m, lies 12 meV per atom below the crystal.", "The magnetic order is undecided, since the lowest states are too close to rank with confidence."]}, "run_times": {"this_property": ["r²SCAN+rVV10 single point with band energies, 5 runs (12 atoms, 450 k-points, spin-polarised): from 33 s (bands at 48 k-points) to 2.0 min (bands at 320 k-points) on 16 vCPUs (AMD EPYC), summing to 5.8 min.", "BoltzTraP2, band interpolation and Boltzmann transport, 3 runs (12 atoms, 12 bands): from 5 s (48 irreducible k-points) to 6 s (225 irreducible k-points) on 4 vCPUs (AMD EPYC), summing to 16 s.", "Together these used 93 vCPU-minutes."]}}